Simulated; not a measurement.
{"formula": "SmIr2Ge2", "space_group": "P4/nmm", "property": "phonon-limited electrical resistivity", "method": {"name": "Harmonic phonons and their coupling to the electrons by linear response in r²SCAN, without spin–orbit coupling, and then the Boltzmann equation, whose result our own script scales to the converged plasma energy", "program": "our DFT code", "known_error": "In our tests it gave 0.35 to 1.6 times the measured resistivities of 37 compounds, and typically 0.85 times, but no crystal in those tests has 4f moments."}, "notes": ["The mesh of phonons stands for a supercell 12 Å wide. The electrons' smearing of 0.4 eV, with which the phonons were calculated, can hide a weak charge-density wave. For the sums over the Fermi surface, the phonons and their coupling were interpolated onto a much denser mesh.", "The resistivity that is given without an axis is the inverse of the conductivity's mean over directions, the mean free path is a mean too, and the plasma energy a root mean square.", "The 4f moments of Sm, which would scatter the carriers too, are left out. Spin–orbit coupling is left out, which may matter with Ir.", "In our tests on 20 superconductors, λ in r²SCAN was typically 1.5 times the value inferred from experiment.", "The remaining notes are on the crystal's structure and ground state.", "Sm is calculated as trivalent, with its 4f electrons held in the core, so their moment and levels are left out. Its PAW file is pslibrary's, regenerated with an added f projector that was set by agreement with VASP.", "The ground state's values with spin–orbit coupling are our DFT code's without it, plus the changes that VASP finds in r²SCAN, since our DFT code can't add it with our PAW files that hold 4f electrons in the core."], "caution": "Some of these results are doubtful; see the notes after them.", "values": {"resistivity_300K_microohm_cm": 49, "resistivity_by_axis_300K_microohm_cm": {"a": 37, "c": 160}, "resistivity_rise_300K_percent_per_K": 0.35, "resistivity_77K_microohm_cm": 10, "resistivity_of_8nm_wire_along_best_of_three_axes_300K_microohm_cm": 49, "current_weighted_mean_free_path_300K_nm": 3.5, "drude_lifetime_300K_fs": 6.2, "electronic_thermal_conductivity_by_wiedemann_franz_300K_W_per_m_K": 15, "plasma_energy_eV": 4.0, "plasma_energy_by_axis_eV": {"a": 4.7, "c": 2.1}, "root_mean_square_fermi_speed_1e6_m_per_s": 0.48, "states_of_both_spins_at_fermi_level_per_eV_per_atom": 0.48, "electron_phonon_coupling_lambda": 0.7, "transport_electron_phonon_coupling": 0.73, "phonon_energy_below_which_half_of_the_transport_coupling_lies_meV": 9.6, "phonon_energy_below_which_half_of_the_resistivity_at_77K_lies_meV": 8.2}, "structure": {"origin_choice": 2, "cell": {"a": 4.233, "c": 10.055}, "sites": [["Sm", "2c", 0.25, 0.25, 0.2545], ["Ir", "2a", 0.75, 0.25, 0], ["Ir", "2c", 0.25, 0.25, 0.6277], ["Ge", "2b", 0.75, 0.25, 0.5], ["Ge", "2c", 0.25, 0.25, 0.8686]], "relaxed_in": "r²SCAN", "starting_structure": "a calculated one from the Materials Project"}, "ground_state": {"method": "r²SCAN", "program": "our DFT code", "energy_above_hull_meV_per_atom": 0, "magnetic_order_without_4f_moments": "none"}, "notes_on_the_results": {"notes": ["In μΩ cm, the resistivity is 1207 times the transport coupling, λ_tr, over the square of the plasma energy in eV, times 0.98 for how fully 300 K excites the phonons, and times 0.92 for the rest: the current favours the states that scatter least, and the bands change within kT of the Fermi level. The rise with temperature and the value at 77 K are by Ziman's formula, which at 77 K lay 10 to 80% above the full Boltzmann equation in our tests.", "The wire is a square one along a, the best of three directions at right angles, whose walls scatter every electron diffusely. Wires in other directions may differ: in our two tests on cubic metals, they gave up to 7% more in NiAl, and about twice as much in ReO₃.", "The mean free path isn't scaled to the converged plasma energy, and its convergence with the mesh for the Fermi surface wasn't checked. With an eighth of the points on the mesh for the Fermi surface, the resistivity comes out within 1%, and the wire's differs by under 1%. The full mesh's density of states is within 3% of the converged one. The phonons' own mesh wasn't refined. At q = (0, 0, 0.5), q = (0.5, 0, 0.5) and q = (0.5, 0.5, 0.5) in the reciprocal axes of the cell that is given, where a distortion would double the primitive cell, the phonons are merely interpolated, so an instability there could be missed."]}, "run_times": {"this_property": ["Our DFT code, r²SCAN single point, 2 runs (10 atoms): 9 s (64 k-points) and 23 s (486 k-points) on 4 vCPUs (AMD EPYC).", "Our DFT code, r²SCAN relaxation (10 atoms, 200 k-points, 3 steps): 20 s on 4 vCPUs (AMD EPYC).", "Our DFT code, r²SCAN DFPT electron–phonon coupling with its ground state, Boltzmann resistivity and Eliashberg equations (10 atoms, 216 k-points, 8-point q-mesh, 4,096-point fine k- and q-mesh): 25 min on 60 vCPUs (Intel Xeon).", "Together these used 25 vCPU-hours."]}}